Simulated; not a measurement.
{"formula": "La3Ni3Ga2", "space_group": "Cmcm", "property": "magnetic ground state among collinear orders", "method": {"name": "r²SCAN", "program": "dft", "known_error": "On metals with no moment on V to Ni or in an f shell in our tests, it told rightly whether a magnet has a net moment or is an antiferromagnet in 4 of 7, gave moments to 7 of 18 that have no magnetic order, and made weak magnets' moments several times too large. Its competing phases and elements may have used any of our builds. Put on one zero, their energies agreed within 0.13 meV per atom in nine of ten, but about one magnetic run in fifty ended in another state."}, "notes": ["The moments are spins alone, and a site's is that within a sphere whose radius is about 0.4 of its atom's shortest bond.", "A label such as La1 counts that element's sites, in the structure's order.", "The polarisation is averaged over about 0.1 eV."], "caution": "Some of these results are doubtful; see the notes after them.", "structure": {"cell": {"a": 4.211, "b": 11.473, "c": 13.677}, "sites": [["La", "4c", 0, 0.1415, 0.25], ["La", "8f", 0, 0.4233, 0.1115], ["Ni", "4c", 0, 0.8095, 0.25], ["Ni", "8f", 0, 0.108, 0.036], ["Ga", "8f", 0, 0.2835, 0.5799]], "relaxed_in": "r²SCAN", "starting_structure": "a calculated one from the Alexandria database"}, "values": {"magnetic_order": "ferromagnetic", "kind_of_order_is_decided_in_this_method": false, "net_moment_μB_per_formula_unit": 0.3, "magnetisation_T": 0.021, "site_moments_μB": {"La1": 0.04}, "spin_polarisation_at_fermi_level_percent": 12}, "ground_state": {"method": "r²SCAN", "program": "dft", "energy_above_hull_meV_per_atom": 62}, "notes_on_the_results": {"notes": ["The magnetic order is undecided, since a rougher run with opposed spins, which are slight within the atomic spheres, ended near or below parallel spins and wasn't followed up. The values are for the lowest of the other states. DFT often gives a metal weak moments that the real one lacks, so this one's may not be real.", "No state is clearly lower than this one, of those found from seven collinear starts. One rougher run, whose opposed spins are slight within the atomic spheres, ended 0.4 meV per La above parallel spins, and isn't counted among the other states."]}}